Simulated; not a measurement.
{"formula": "InGaF4", "space_group": "Cmcm", "property": "large polarons", "method": {"name": "r²SCAN, by Fröhlich's model and Feynman's solution of it, from the band masses, the Born charges and the vibrations at Γ", "program": "dft", "known_error": "In our tests on six simple semiconductors and halides, the electrons' coupling lay within 20% of the value that follows from measurements in five (listed by Devreese, arXiv:cond-mat/0004497) and was half of it in CuCl (whose measured phonon we took from memory), and holes, edges of d or f bands and compounds of Pb, Bi or Po weren't tested."}, "notes": ["Spin–orbit coupling is left out. Where an edge is made of the levels of In, other than s levels, it can change that carrier's mass severalfold, and the other values change with the mass.", "Masses are in electron masses, at the polar phonons' energy from each band edge, and α is the Fröhlich coupling. The model leaves out short-range forces, which can trap a carrier whatever its α.", "Here k is in the reciprocal vectors of the cell that is given.", "The remaining notes are on the crystal's structure and ground state.", "The gap of a halide in r²SCAN is typically 25 to 35% too narrow, by our tests."], "caution": "Some of these results are doubtful; see the notes after them.", "values": {"electron_frohlich_coupling": 5.54, "electron_polaron_binding_meV": null, "electron_polaron_mass_m_e": null, "hole_frohlich_coupling": 11.0, "hole_polaron_binding_meV": null, "hole_polaron_mass_m_e": null, "mean_longitudinal_polar_phonon_meV": 26}, "structure": {"cell": {"a": 3.829, "b": 13.172, "c": 7.503}, "sites": [["In", "4c", 0, 0.2729, 0.25], ["Ga", "4a", 0, 0, 0], ["F", "4b", 0, 0.5, 0], ["F", "4c", 0, 0.0336, 0.25], ["F", "8f", 0, 0.1372, 0.5527]], "relaxed_in": "r²SCAN", "starting_structure": "a calculated one, made by putting other elements into a structure from the Materials Project or the Crystallography Open Database and relaxing it with the learned potential PET-OMat"}, "ground_state": {"method": "r²SCAN", "program": "dft", "energy_above_hull_meV_per_atom": 29, "magnetic_order": "none"}, "notes_on_the_results": {"notes": ["ε∞ is 3.03 and ε₀ is too large to be sure of, and 1/ε∞ − 1/ε₀, as a mean over directions, is 0.297. The longitudinal polar modes that screen most lie between 8 and 71 meV. One mean stands for them only roughly.", "Electrons, at the zone-boundary point k = (0, 1, 0): the conductivity mass is 0.55, and α uses ⟨√m⟩² = 0.56. Summed over the polar modes, α is 5.54, and with a mean phonon of 26 meV the length √(ħ/2mω) is 16.2 Å. The polaron is bound by 158 meV, and its mass is 3.1. The polaron's binding and mass count as no value, since so strongly coupled a carrier may well trap itself and hop, which a large polaron's model doesn't describe.", "Holes, at a point near k = (0.43, 0.03, 0): the conductivity mass is 1.7, and α uses ⟨√m⟩² = 2.2. Summed over the polar modes, α is 11.02, and with a mean phonon of 26 meV the length √(ħ/2mω) is 8.1 Å. The polaron is bound by 412 meV, and its mass is 1200. With the band's anisotropy, the coupling is taken to add to the polaron's mass as α = 14.57 would in a round band. By direction and band, the masses run from about 0.73 to 5.0 or more, so one mass stands for them only roughly. The polaron's binding and mass count as no value, since so strongly coupled a carrier may well trap itself and hop, which a large polaron's model doesn't describe.", "The remaining notes are on the crystal's structure and ground state.", "The crystal lies 29 meV per atom above another structure of this formula, one from OQMD in space group C2/c."]}, "run_times": {"this_property": ["r²SCAN DFPT Γ-point phonons, permittivity and Born charges with their ground state (12 atoms, 48 k-points, further k-points of its own for the field's response): 24 s on 16 vCPUs (AMD EPYC).", "r²SCAN single point with band energies, 2 runs (12 atoms, 48 k-points): 7 s (bands at 1 k-point) and 12 s (bands at 56 k-points) on 4 vCPUs (AMD EPYC).", "r²SCAN single point with band energies (12 atoms, 48 k-points, bands at 197 k-points): 10 s on 16 vCPUs (AMD EPYC).", "Together these used 10 vCPU-minutes."]}}